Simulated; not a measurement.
{"formula": "Ge3Si2O(PO4)6", "space_group": "P-31c", "property": "effective masses", "method": {"name": "r²SCAN without spin–orbit coupling or phonons, as the bare bands' conductivity masses, averaged over each edge's carriers at 300 K", "program": "The DFT code and BoltzTraP2 26.3.1", "known_error": "We have no test on bands as narrow as its holes', whose masses depend strongly on the functional, and whose real carriers often hop as small polarons, while in our tests the electrons' masses of 12 semiconductors were 8% off HSE06's."}, "notes": ["A carrier's mass is the harmonic mean over directions.", "The distance to the next band is the least at one k-point, among the states within 0.1 eV of the edge.", "The remaining notes are on the crystal's structure and ground state.", "The gap in r²SCAN is typically 20 to 30% too narrow, by our tests."], "structure": {"cell": {"a": 7.98, "c": 16.496}, "sites": [["Ge", "2c", "1/3", "2/3", 0.25], ["Ge", "4f", "1/3", "2/3", 0.5241], ["Si", "4e", 0, 0, 0.1531], ["P", "12i", 0.0475, 0.3855, 0.3922], ["O", "2a", 0, 0, 0.25], ["O", "12i", 0.0463, 0.207, 0.8828], ["O", "12i", 0.1155, 0.5405, 0.9105], ["O", "12i", 0.1373, 0.4717, 0.311], ["O", "12i", 0.1988, 0.4445, 0.4592]], "relaxed_in": "r²SCAN", "starting_structure": "a measured one from the Crystallography Open Database"}, "values": {"electron_mass_mₑ": 0.68, "electron_masses_by_direction_mₑ": {"in the ab plane": 0.73, "along c": 0.59}, "electron_density_of_states_mass_mₑ": 0.66, "effective_density_of_conduction_states_at_300_K_per_cm3": 1.4e+19, "conduction_bottom_at": "Γ", "distance_to_the_next_conduction_band_eV": 0.35, "hole_mass_mₑ": 6.3, "hole_masses_by_direction_mₑ": {"in the ab plane": 13, "along c": 3.1}, "hole_density_of_states_mass_mₑ": 9.6, "effective_density_of_valence_states_at_300_K_per_cm3": 7.4e+20, "valence_top_at": "Γ", "distance_to_the_next_valence_band_eV": 0.0}, "ground_state": {"method": "r²SCAN", "program": "dft", "energy_above_hull_meV_per_atom": 0, "magnetic_order": "none"}, "notes_on_the_results": {"notes": ["Two bands meet at the valence top."]}, "run_times": {"this_property": ["r²SCAN single point with band energies, 6 runs (72 atoms, 12 k-points): from 23 s (bands at 12 k-points) to 4.0 min (bands at 320 k-points) on 16 vCPUs (AMD EPYC), summing to 12 min.", "BoltzTraP2, band interpolation and Boltzmann transport (72 atoms, 12 bands, 381 irreducible k-points): 5 s on 4 vCPUs (AMD EPYC).", "Together these used 3.2 vCPU-hours."]}}